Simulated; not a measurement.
{"formula": "C7H8N2O3", "space_group": "Pnma", "property": "refractive index and optical absorption", "method": {"name": "r²SCAN+rVV10 by independent particles, moved to HSE06's gap, without excitons, local fields, phonons or spin–orbit coupling", "program": "dft", "known_error": "In our tests on three crystals of molecules or rare-gas atoms the refractive index was 6 to 9% too high, partly because their relaxed cells are denser than the measured ones."}, "notes": ["Local fields, which are strong in a molecule or a molecular ion, would lower the index most along its bonds, and can halve the birefringence, though they hardly changed a carbonate's.", "The onsets rest on HSE06's gap, which is too narrow in such crystals, and leave out excitons, which lower a real edge and so take back much of that error, or reverse it. In our two tests, that gap lay 0.3 and 0.4 eV above the measured edge of absorption."], "caution": "The crystal's structure or ground state is in some doubt; see the notes after the results.", "structure": {"cell": {"a": 15.892, "b": 6.192, "c": 7.07}, "sites": [["C", "4c", 0.0049, 0.25, 0.0988], ["C", "4c", 0.0138, 0.25, 0.2983], ["C", "4c", 0.2679, 0.25, 0.654], ["C", "4c", 0.3535, 0.25, 0.3805], ["C", "4c", 0.3604, 0.25, 0.1812], ["C", "4c", 0.4252, 0.25, 0.4883], ["C", "4c", 0.4377, 0.25, 0.0963], ["H", "4c", 0.0867, 0.25, 0.5343], ["H", "4c", 0.1423, 0.25, 0.3208], ["H", "4c", 0.2014, 0.25, 0.6887], ["H", "4c", 0.3033, 0.25, 0.097], ["H", "4c", 0.4233, 0.25, 0.6405], ["H", "4c", 0.443, 0.25, 0.9435], ["H", "8d", 0.2026, 0.6051, 0.213], ["O", "4c", 0.0634, 0.25, 0.804], ["O", "4c", 0.148, 0.25, 0.0454], ["O", "4c", 0.2743, 0.25, 0.4524], ["N", "4c", 0.0755, 0.25, 0.9778], ["N", "4c", 0.0873, 0.25, 0.3915]], "relaxed_in": "r²SCAN+rVV10", "starting_structure": "a measured one from the Crystallography Open Database"}, "values": {"refractive_index_at_long_wavelengths": 1.92, "electronic_permittivity": 3.68, "refractive_index_at_589_nm": 2.23, "refractive_index_at_589_nm_by_polarisation": {"along a": 2.28, "along b": 1.54, "along c": 2.71}, "birefringence_at_long_wavelengths": 0.611, "birefringence_at_589_nm": 1.169, "abbe_number": null, "onset_of_direct_absorption_at_1_per_μm_eV": 2.33, "onset_above_band_gap_eV": 0.06, "onset_of_direct_absorption_at_10_per_μm_eV": 2.42, "direct_absorption_at_589_nm_per_μm": 0, "efficiency_of_an_ideal_solar_cell_0.5_μm_thick_by_direct_absorption_percent": 10.2}, "ground_state": {"method": "r²SCAN+rVV10", "program": "dft", "energy_above_hull_meV_per_atom": 372, "magnetic_order": "none"}, "notes_on_the_results": {"notes": ["Every transition is moved up by 0.68 eV, which makes the least direct gap 2.33 eV, as in HSE06. The band gap in HSE06 is 2.26 eV, and without phonons nothing is absorbed between the two.", "The transition across r²SCAN+rVV10's least direct gap, at Γ, is weak: its Kane energy 2|p|²/m is 0.27 eV, as a mean over polarisations (0.00 along a, 0.00 along b and 0.82 along c). The first transition at that point whose mean Kane energy is 1 eV or more lies 1.84 eV higher. But absorption is strong just above that gap, so the transition across the least direct gap doesn't describe the edge.", "Some polarisation reaches 1 per μm at 2.33 eV, and at 2.43 eV all of them do, a spread of 0.10 eV. By axis, it is first reached at 2.37 eV along a, 2.43 eV along b and 2.33 eV along c.", "Up to 9 eV, the mean ε₂, smoothed by 0.1 eV, has 5 peaks, of which the lowest in energy and the most prominent are 6.2 at 2.6 eV, 3.8 at 4.3 eV, 6.8 at 5.4 eV and 2.3 at 6.6 eV.", "The mean index rises by 1.3005 from 656 to 486 nm, for an Abbe number of 1.0, which doesn't count, since the crystal absorbs at or near those wavelengths.", "Sunlight (AM1.5G) offers 9.5 mA/cm² above the band gap of 2.26 eV, of which a film 500 nm thick on a mirror, with no reflection at its front, absorbs 5.7 by direct transitions. With only the radiative loss of a perfect absorber with that gap, a film's efficiency would be 10.2%.", "The remaining notes are on the crystal's structure and ground state.", "In our tests on crystals of molecules, so narrow a gap in r²SCAN+rVV10 was typically 25 to 40% narrower than HSE06's, which may itself be too narrow."]}, "run_times": {"this_property": ["HSE06 single point with band energies (80 atoms, 18 k-points, bands at 6 k-points): 31 s on 32 vCPUs (AMD EPYC).", "r²SCAN+rVV10 single point with independent-particle optics (80 atoms, 24 k-points, 307 bands, k·p interpolation between the k-points): 54 s on 16 vCPUs (AMD EPYC).", "r²SCAN+rVV10 single point with independent-particle optics (80 atoms, 24 k-points, 1 k-point for the optics, 101 empty bands): 35 s on 16 vCPUs (AMD EPYC).", "Together these used 40 vCPU-minutes."]}}